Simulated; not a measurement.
{"formula": "TiVO4", "space_group": "P1", "property": "magnetic ground state among collinear orders", "method": {"name": "r²SCAN+U (U = 1.4 eV on Ti and 1 eV on V)", "program": "dft", "known_error": "On oxides and halides with a U in our tests, it told rightly whether a magnet has a net moment or is an antiferromagnet in 158 of 184, missed measured ordered moments by 0.3 μB on average, and gave an order to 10 of 11 that really have none. Its competing phases and elements may have used any of our builds. Put on one zero, their energies agreed within 0.13 meV per atom in nine of ten, but about one magnetic run in fifty ended in another state."}, "notes": ["The moments are spins alone, and a site's is that within a sphere whose radius is about 0.4 of its atom's shortest bond.", "A label such as V1 counts that element's sites, in the structure's order.", "A U can give moments to a compound with one d electron that really has none, as it does the metal SrVO₃, and VO₂, whose ions really pair."], "caution": "Some of these results are doubtful; see the notes after them.", "values": {"magnetic_order": "ferromagnetic", "kind_of_order_is_decided_in_this_method": true, "net_moment_μB_per_formula_unit": 1.0, "magnetisation_T": 0.17, "site_moments_μB": {"V1": 0.78, "V2": 0.78, "V3": 0.75, "V4": 0.79, "O3": -0.06, "O8": -0.05, "O12": -0.06, "O16": -0.05}, "list_of_orders": [{"order": "parallel spins", "energy_meV_per_magnetic_atom": 0}, {"order": "spins opposed in none of the V3–V4 pairs at 3.68 Å, none of the V2–V3 pairs at 3.69 Å, none of the V1–V2 pairs at 3.71 Å, none of the V1–V3 pairs at 3.75 Å, none of the V1–V2 pairs at 3.80 Å and all of the V1–V4 pairs at 5.33 Å", "energy_meV_per_magnetic_atom": 1.2}, {"order": "spins opposed in none of the V3–V4 pairs at 3.68 Å, none of the V2–V3 pairs at 3.69 Å, none of the V1–V2 pairs at 3.71 Å, all of the V1–V3 pairs at 3.75 Å, none of the V1–V2 pairs at 3.80 Å and all of the V1–V4 pairs at 5.33 Å", "energy_meV_per_magnetic_atom": 5.2}, {"order": "spins opposed in all of the V3–V4 pairs at 3.68 Å, all of the V2–V3 pairs at 3.69 Å, all of the V1–V2 pairs at 3.71 Å, all of the V1–V3 pairs at 3.75 Å, all of the V1–V2 pairs at 3.80 Å and all of the V1–V4 pairs at 5.33 Å", "energy_meV_per_magnetic_atom": 16.7}]}, "structure": {"cell": {"a": 5.498, "b": 7.505, "c": 7.599, "alpha": 103.99, "beta": 101.98, "gamma": 110.32}, "sites": [["Ti", "1a", 0, 0, 0], ["Ti", "1a", 0.0182, 0.5133, 0.9964], ["Ti", "1a", 0.5097, 0.7589, 0.4852], ["Ti", "1a", 0.5066, 0.2552, 0.5117], ["V", "1a", 0.3954, 0.3338, 0.8935], ["V", "1a", 0.3974, 0.8363, 0.8767], ["V", "1a", 0.8915, 0.581, 0.392], ["V", "1a", 0.8988, 0.089, 0.3782], ["O", "1a", 0.0736, 0.7736, 0.9845], ["O", "1a", 0.085, 0.2673, 0.9741], ["O", "1a", 0.1788, 0.6976, 0.5967], ["O", "1a", 0.1894, 0.1264, 0.2757], ["O", "1a", 0.1931, 0.6186, 0.2687], ["O", "1a", 0.2077, 0.2118, 0.6145], ["O", "1a", 0.3229, 0.5681, 0.8958], ["O", "1a", 0.3276, 0.0521, 0.8886], ["O", "1a", 0.5679, 0.0199, 0.4812], ["O", "1a", 0.583, 0.5178, 0.4734], ["O", "1a", 0.6816, 0.8659, 0.7679], ["O", "1a", 0.6874, 0.4523, 0.1037], ["O", "1a", 0.7007, 0.9572, 0.1032], ["O", "1a", 0.7059, 0.3795, 0.7747], ["O", "1a", 0.8208, 0.8165, 0.3941], ["O", "1a", 0.8271, 0.3037, 0.3921]], "relaxed_in": "r²SCAN+U (U = 1.4 eV on Ti and 1 eV on V)", "starting_structure": "a calculated one from the Materials Project"}, "ground_state": {"method": "r²SCAN+U", "program": "dft", "energy_above_hull_meV_per_atom": 28}, "notes_on_the_results": {"notes": ["By their coarse meshes of k-points, the list's energies can be several meV off.", "Another structure of this formula, one from Alexandria in space group C2/m, lies 23 meV per atom below the crystal.", "The pairs that O bridges at over 140° are V–O–V at 3.68 to 3.84 Å (156 to 158°).", "This is the lowest state found from 36 collinear starts. The list's distances and energies, per V, are from rougher runs with fewer k-points, on the structure relaxed from parallel spins. With the full k-points, and relaxed only where that promised a gain, the best other state lies 1.2 meV per V higher. The list leaves out further states, from +5.8 up.", "The electrons with a U may settle in several states, and this is the lowest that a search found in this cell."]}}